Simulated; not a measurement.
{"formula": "CaCl2·6H2O", "space_group": "P321", "property": "dielectric response", "method": {"name": "r²SCAN perturbation theory for the field, and r²SCAN+rVV10 finite displacements for the vibrations, at 0 K", "program": "dft"}, "notes": ["Harmonic stretches of bonds to H lie several per cent above the real ones.", "Any group that turns in the real crystal, and would add to the static permittivity, is held here in one orientation.", "The indices and the reflectance, at normal incidence, hold well below the gap and above the vibrations, and the polarisability is by Clausius and Mossotti's relation. A single permittivity is a mean over directions, and the single index and the reflectance follow from the mean electronic permittivity. The principal indices are listed lowest first, and the birefringence is their spread.", "Tensors have x along a and y in the plane of a and b, and a Born tensor is that of the atom at its site's listed position, with a row for each direction of the field. An element's sites are numbered in the structure's order.", "The listed frequencies are harmonic, at Γ and transverse, with each degenerate set given once. Stability away from Γ wasn't calculated.", "The static permittivity is for a cell that keeps its shape, so it leaves out any part from a piezoelectric strain.", "The remaining notes are on the crystal's structure and ground state.", "The gap in r²SCAN+rVV10 is typically 20 to 30% too narrow, by our tests."], "values": {"static_permittivity": 6.76, "electronic_permittivity": 2.44, "ionic_permittivity": 4.32, "refractive_index": 1.56, "principal_refractive_indices": [1.527, 1.577, 1.577], "birefringence": 0.051, "reflectance_below_the_gap": 0.048, "electronic_polarisability_Å3_per_formula_unit": 15.6, "static_permittivity_tensor": [[5.51, 0, 0], [0, 5.51, 0], [0, 0, 9.25]], "electronic_permittivity_tensor": [[2.49, 0, 0], [0, 2.49, 0], [0, 0, 2.33]], "born_charges_e": [{"site": "Ca", "mean": 2.41, "tensor": [[2.44, 0, 0], [0, 2.44, 0], [0, 0, 2.36]]}, {"site": "O1", "mean": -1.11, "tensor": [[-0.96, 0, 0], [0, -1.29, -0.19], [0, -0.18, -1.08]]}, {"site": "O2", "mean": -1.11, "tensor": [[-1.1, 0, 0], [0, -1.26, -0.01], [0, 0.07, -0.96]]}, {"site": "H1", "mean": 0.55, "tensor": [[0.41, 0.31, -0.14], [0.3, 0.64, -0.26], [-0.12, -0.25, 0.58]]}, {"site": "H2", "mean": 0.56, "tensor": [[0.97, -0.08, 0.05], [-0.1, 0.34, -0.04], [0.11, -0.06, 0.37]]}, {"site": "Cl", "mean": -1.21, "tensor": [[-1.32, 0.03, 0], [-0.03, -1.32, 0], [0, 0, -0.97]]}], "infrared_active_frequencies_cm-1": [93, 111, 124, 133, 147, 185, 194, 213, 229, 245, 267, 271, 319, 411, 426, 441, 454, 530, 563, 578, 706, 723, 734, 1616, 1656, 3508, 3526, 3541, 3543, 3566, 3657], "permittivity_that_each_adds": [0.48, 0.24, 0.84, 0.6, 0.49, 0.03, 0.05, 0.2, 0.04, 0.04, 0.02, 0.11, 0.02, 0.09, 0.02, 0.02, 0.68, 0.01, 0.04, 0.12, 0.05, 0.01, 0.03, 0.02, 0.0, 0.0, 0.03, 0.02, 0.0, 0.02, 0.0], "other_optical_frequencies_cm-1": [98, 250, 290, 462, 711, 1612, 1653, 3506, 3576], "highest_polar_longitudinal_frequency_cm-1": 3668}, "measured": ["The measured refractive index is 1.492, for light polarised along c, on crystals grown from solution (McMurdie et al., NBS Monograph 25, Section 12, 1975).", "The measured refractive index is 1.55, for light polarised in the basal plane, on crystals grown from solution (McMurdie et al., NBS Monograph 25, Section 12, 1975).", "An index that is measured with visible or near-infrared light lies above its long-wavelength limit, and the more so the nearer the light is to the gap.", "Measured: refractive index 1.4949 (at 589 nm, along c)."], "structure": {"cell": {"a": 7.796, "c": 3.835}, "sites": [["Ca", "1a", 0, 0, 0], ["O", "3e", 0.3126, 0, 0], ["O", "3f", 0.7867, 0, 0.5], ["H", "6g", 0.0997, 0.4374, 0.8975], ["H", "6g", 0.1137, 0.7674, 0.4731], ["Cl", "2d", "1/3", "2/3", 0.5659]], "relaxed_in": "r²SCAN+rVV10", "starting_structure": "a measured one from the Crystallography Open Database"}, "ground_state": {"method": "r²SCAN+rVV10", "program": "dft", "energy_above_hull_meV_per_atom": 0, "magnetic_order": "none"}, "notes_on_the_results": {"notes": ["Of the 4.32 that the ions add to the mean permittivity, 0.84 comes from the vibration at 124 cm⁻¹ (kinetic energy 80% O and 12% Ca), 0.68 from that at 454 cm⁻¹ (93% H) and 0.60 from that at 133 cm⁻¹ (61% O, 20% Cl and 13% Ca). The lowest vibration that adds 0.1 or more is at 93 cm⁻¹ (55% Cl, 25% O and 17% Ca), and adds 0.48. The polar vibrations' mean frequency, weighted by what each adds and taken over inverse squares, is 147 cm⁻¹.", "The lowest optical vibration's kinetic energy is 55% Cl, 25% O and 17% Ca, and the highest one's 93% H."], "on_the_method": {"known_error": "In our tests against measurements, in r²SCAN, electronic permittivities of main-group and closed-shell compounds were typically 4% too high (65 crystals), and static ones under 20 were 4% off (85, mostly measured at room temperature), but no tested crystal was molecular or hydrogen-bonded."}}, "run_times": {"this_property": ["r²SCAN+rVV10 finite-difference Γ-point phonons with their ground state (21 atoms, 45 k-points): 48 s on 16 vCPUs (AMD EPYC).", "r²SCAN DFPT permittivity and Born charges with their ground state (21 atoms, 45 k-points, further k-points of its own for the field's response): 8 s on 16 vCPUs (AMD EPYC).", "Together these used 15 vCPU-minutes."]}}